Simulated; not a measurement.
{"formula": "Na5Co2S4Br", "space_group": "I4mm", "property": "altermagnetism and spin splitting", "method": {"name": "r²SCAN", "program": "dft", "known_error": "Its classing of a given order agreed with a second analysis for all 137 antiferromagnets in our tests, and r²SCAN overstated the largest splitting by 40% in the one metal that we set against photoemission (Yang et al., arXiv:2405.12575)."}, "notes": ["A mean splitting is over a k-mesh with points where symmetry allows no splitting, which in our tests made it typically 5% too low, and can hide most of a small one.", "The remaining notes are on the crystal's structure and ground state.", "r²SCAN can choose the wrong magnetic order, or give one to a crystal that really has none."], "caution": "The crystal's structure or ground state is in some doubt; see the notes after the results.", "structure": {"cell": {"a": 9.079, "c": 6.223}, "sites": [["Na", "2a", 0, 0, 0], ["Na", "8c", 0.2156, 0.2156, 0.3616], ["Co", "4b", 0, 0.5, 0.3076], ["S", "8d", 0.3113, 0, 0.0577], ["Br", "2a", 0, 0, 0.5333]], "relaxed_in": "r²SCAN", "starting_structure": "a calculated one from the Open Quantum Materials Database"}, "values": {"is_altermagnet": true, "largest_spin_moment_within_a_sphere_μB": 2.27, "wave_type": "d", "mean_splitting_in_the_top_1_eV_of_filled_states_eV": 0.004, "mean_splitting_in_the_bottom_1_eV_of_empty_states_eV": 0.009, "largest_splitting_in_those_filled_states_eV": 0.021, "is_clearly_below_other_sorts_of_order": true, "best_other_order_less_best_altermagnet_meV_per_magnetic_atom": 2.9}, "ground_state": {"method": "r²SCAN", "program": "dft", "energy_above_hull_meV_per_atom": 0, "magnetic_order": "antiferromagnetic"}, "notes_on_the_results": {"notes": ["In the calculated order, spins are opposed in all of the Co–Co pairs at 3.11 Å. The real crystal's pattern can be another.", "It is an altermagnet, of d-wave type. No translation or inversion takes one spin's atoms to the other's, but a fourfold rotation does. So the two spins' bands are split, with a sign that changes across two surfaces through Γ. Of the orders that were searched, the best that isn't an altermagnet lies 2.9 meV per Co higher. That compares the best order of each sort on the structure and k-points of the search's rougher runs, and so leaves out what each gains by relaxing. The two oppose about the same shares of the near pairs of spins, so a list of orders by those shares may show them as one. An order that alternates from cell to cell is no altermagnet. For each of the 3 distinct ways to double the cell, the one that is most like this order was also run, with no atom moved from this order's own relaxed structure. The lowest of those, which alternates across the (110) planes, lies 3.2 meV per Co higher. The energy that is given for the best other order counts the lowest of the doubled cells too.", "The splittings leave out spin–orbit coupling, and are between each band and the same band of the other spin at its k-point. The largest splitting found in the top 1 eV of the filled states is 0.021 eV, between −0.71 and −0.69 eV from the valence top, at a point near k = (0.25, 0, 0.5). Bands are paired in order of energy, which understates a splitting where they cross. Here k is in the reciprocal axes of the conventional cell.", "The remaining notes are on the crystal's structure and ground state.", "Without a U, the gap in r²SCAN of a compound with moments on an open d shell can be several times too narrow."]}, "run_times": {"this_property": ["r²SCAN single point, 4 runs (spin-polarised): from 18 s (12 atoms, 6×6×6 k-mesh) to 38 s (24 atoms, 108 k-points) on 16 vCPUs (AMD EPYC), summing to 1.7 min."]}}